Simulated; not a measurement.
{"formula": "AgGaTe2", "space_group": "I-42d", "property": "point defect", "of": {"defect": "Mg on Ga's site"}, "method": {"name": "HSE06 supercell at one k-point, with the atoms relaxed from where r²SCAN+rVV10 left them after a search in PBEsol, and corrected for its size, with r²SCAN+rVV10's changes of energy in a larger supercell of 96 atoms", "program": "VASP 6.6.1, with our DFT code for the band gap and the permittivities, and pydefect 0.10.1 for the correction", "known_error": "Only two deep acceptors' levels were checked, which were 0.06 and 0.13 eV deeper than measured; those tests had no larger supercell and no relaxation in the hybrid."}, "notes": ["Charges from +1 to −1 were calculated, in a supercell of 48 atoms whose images lie 11.7 Å apart. There, at one mean-value k-point, away from Γ, VASP relaxed nine defect structures with PBEsol, and then, with r²SCAN+rVV10, the best at each charge that the defect held. A relaxation stops, often at its first step in the second functional, once it is predicted to gain under 4 meV more in the first or 8 meV in the second, and that gain is counted. One that runs out of steps may have up to 50 meV left. The size correction (after Kumagai and Oba) uses a static permittivity of 11.9 to 12.3 by axis.", "Only the nearest neighbours are listed, so longer bonds may be left out.", "A shallow level's depth isn't the hybrid's own, since the model takes its mass and permittivity from the study in r²SCAN.", "The remaining notes are on the crystal's structure and ground state.", "r²SCAN+rVV10 puts Cu's and Ag's filled d levels too high, so such a compound's gap is typically 0.6 to 1.1 eV too narrow, and can close.", "With spin–orbit coupling a gap in r²SCAN+rVV10 is usually too narrow, so it needn't be nearer the real one than the gap without."], "caution": "Some of these results are doubtful; see the notes after them.", "values": {"host_band_gap_eV": 1.27, "stable_charges": [0, -1], "transition_levels": [{"charges": "0/-1", "above_valence_band_eV": 0.03, "below_conduction_band_eV": 1.24, "kind": "shallow acceptor"}]}, "structure": {"cell": {"a": 6.327, "c": 12.049}, "sites": [["Ag", "4a", 0, 0, 0], ["Ga", "4b", 0, 0, 0.5], ["Te", "8d", 0.2685, 0.25, 0.125]], "relaxed_in": "r²SCAN+rVV10", "starting_structure": "a measured one from the Crystallography Open Database"}, "ground_state": {"method": "r²SCAN+rVV10", "program": "our DFT code", "energy_above_hull_meV_per_atom": 0, "magnetic_order": "none"}, "notes_on_the_results": {"notes": ["VASP then relaxed the perfect cell and two of the defect's structures in HSE06, on the same lattice but without dispersion forces. The perfect cell's atoms moved by up to 0.02 Å, which gained 0.02 eV, and the defect's structures were given the same moves beforehand. The valence-band top is the perfect cell's highest level, moved by r²SCAN's step from its k-point to the true top. The gap of 1.27 eV is HSE06's by our DFT code on r²SCAN's structure, plus the 0.03 eV by which relaxing widened it at the cell's k-point. These values leave out spin–orbit coupling, which narrows the ground state's gap by 0.18 eV.", "With r²SCAN+rVV10, VASP also relaxed the states that are stable or nearly so in a larger supercell, of 96 atoms whose images lie 14.7 Å apart, and corrected them likewise. That changed their energies by −0.02 eV at −1. HSE06 wasn't run in that cell, and its energies at those charges are given the same changes.", "As the Fermi level rises through the gap, the defect's charge goes from 0 to −1. (0/−1) is shallow: no deeper state of its hole was found, and a hydrogen-like model with a calculated band mass of 0.35 free-electron masses binds it by roughly 0.033 eV. No positive state was found to be stable in the gap.", "Counting from the valence-band top, the study from r²SCAN+rVV10's energies, in HSE06's gap of 1.24 eV on r²SCAN's structure, has (0/−1) shallow, about 0.033 eV from the valence-band top by a hydrogen-like model.", "At a charge of −1, it has 4 Te at 2.72 Å, where Ga had 4 Te at 2.62 Å.", "In HSE06 some of the charge is in a band at a charge of 0, so that state is left out.", "The defect's own relaxation in HSE06 gained 0.00 eV at −1.", "These further numbers aren't settled. A state at a charge of 0 isn't counted, since some of the charge is in a band. If it is counted, then by HSE06's own states, at 0 and −1, (0/−1) lies 0.00 eV above the valence-band top. The energy of so spread a hole depends on the cell. At its one k-point, the perfect crystal's highest filled level lies 0.29 eV below the valence-band top, and the hole gains up to 0.09 eV by exchange with itself.", "The remaining notes are on the crystal's structure and ground state.", "Learned potentials relaxed some other structures of this formula and put them higher, and DFT didn't calculate them, so one may still be lower."]}, "run_times": {"this_property": ["Our DFT code, r²SCAN single point, 2 runs (8 atoms): 6 s (36 k-points) and 11 s (147 k-points) on 4 vCPUs (AMD EPYC).", "Our DFT code, r²SCAN single point with band energies, 3 runs (8 atoms): from 11 s (5×5×5 k-mesh, bands at 3 k-points) to 21 s (5×5×5 k-mesh, bands at 61 k-points) on 4 vCPUs, summing to 43 s.", "Our DFT code, HSE06 single point with band energies (8 atoms, 75 k-points, bands at 1 k-point): 46 s on 16 vCPUs (Intel Xeon 6975P-C).", "Our DFT code, HSE06 single point (8 atoms, 75 k-points): 53 s on 16 vCPUs (Intel Xeon).", "Our DFT code, r²SCAN DFPT Γ-point phonons, permittivity and Born charges with their ground state (8 atoms, 147 k-points, further k-points of its own for the field's response): 2.3 min on 16 vCPUs (AMD EPYC).", "pydefect, finite-size charge corrections, 10 runs: 2 to 4 s each on 4 vCPUs, summing to 23 s.", "Its runs, timed or not, include those on the perfect crystal, and the semilocal search for the defect's structures."]}}